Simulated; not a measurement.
{"formula": "Ba2BiInO6", "space_group": "Fm-3m", "property": "refractive index and optical absorption", "method": {"name": "r²SCAN by independent particles, moved to HSE06's gap, without excitons, local fields, phonons or spin–orbit coupling", "program": "dft"}, "notes": ["Optical spectrum by independent particles, in the DFT code with r²SCAN, without excitons, local fields, phonons or spin–orbit coupling. Every transition is moved up by 0.81 eV, which makes the least direct gap 0.89 eV, as in HSE06. That is also its band gap.", "The remaining notes are on the crystal's structure and ground state.", "The ground state's two gaps alone don't show whether spin–orbit coupling has inverted the bands.", "The gap of an oxide of Zn, Cd, In or tetravalent Sn in r²SCAN is often half the real one."], "caution": "Some of these results are doubtful; see the notes after them.", "values": {"refractive_index_at_589_nm": null, "onset_of_direct_absorption_at_1_per_μm_eV": null}, "structure": {"cell": {"a": 8.463}, "sites": [["Ba", "8c", 0.25, 0.25, 0.25], ["Bi", "4a", 0, 0, 0], ["In", "4b", 0.5, 0.5, 0.5], ["O", "24e", 0.247, 0, 0]], "relaxed_in": "r²SCAN", "starting_structure": "a calculated one from the Materials Cloud three-dimensional crystals database, as copied in the data set Massive Atomic Diversity"}, "ground_state": {"method": "r²SCAN", "program": "dft", "energy_above_hull_meV_per_atom": 0, "magnetic_order": "none"}, "notes_on_the_results": {"notes": ["The unshifted direct gap is under 0.15 eV. The dipoles grow as one over that gap, and a shift doesn't shrink them, so the absorption near the edge can be far too high. So none of the figures in these notes is given as a value.", "The transition across r²SCAN's least direct gap, at Γ, is forbidden or nearly so: its Kane energy 2|p|²/m is under 0.01 eV. The first one at that point whose mean Kane energy is 1 eV or more lies 0.53 eV higher.", "Averaged over polarisations, absorption reaches 1 per μm (10⁴ cm⁻¹) at 1.41 eV, which is 0.53 eV above the band gap of 0.89 eV, and 10 per μm at 3.27 eV. At 589 nm (2.10 eV) it is 6.7 per μm. Direct absorption that is under 1 per μm, but can still matter in a thick piece, begins at the least direct gap of 0.89 eV.", "Up to 8 eV, the mean ε₂ has peaks of 1.9 at 4.2 eV and 4.7 at 7.0 eV.", "With the ions held, the mean permittivity is 4.97 in the static limit, for a long-wave index of 2.23. At 589 nm the refractive index is 2.24. That photon's energy lies above the direct gap, so the index there is the real part of a complex one, and can change fast with the wavelength. The index doesn't rise from 656 nm to 486, where it is 2.30 and 2.18, so it has no Abbe number.", "Sunlight (AM1.5G) offers 52.1 mA/cm² above the band gap of 0.89 eV, of which a film 500 nm thick on a mirror, with no reflection at its front, absorbs 32.5. With only the radiative loss of a perfect absorber with that gap, the film's efficiency would be 17.6%.", "The shift exceeds the gap that it corrects, so the strength of the absorption near the edge is uncertain. With Bi, spin–orbit coupling could lower the edge by as much as 1.2 eV. If p, d or f levels of Bi form a band edge, spin–orbit coupling mixes them, which can brighten a weak or forbidden transition, though not one that parity forbids."], "on_the_method": {"known_error": "Our tests don't cover a spectrum that fails its checks."}}, "run_times": {"this_property": ["HSE06 single point (10 atoms, 5×5×5 k-mesh): 15 s on 16 vCPUs (AMD EPYC).", "HSE06 single point with band energies (10 atoms, 5×5×5 k-mesh, bands at 2 k-points): 41 s on 16 vCPUs (AMD EPYC).", "r²SCAN single point with independent-particle optics, 2 runs (10 atoms, 432 k-points): 6 s (1 k-point for the optics, 23 empty bands) and 2.2 min (43 empty bands) on 4 vCPUs.", "Together these used 24 vCPU-minutes."]}}